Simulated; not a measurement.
{"formula": "BaSn2", "space_group": "P-3m1", "property": "phonon spectrum", "method": {"name": "harmonic phonons by finite displacements in r²SCAN", "program": "The DFT code for the forces and phonopy 4.13 for the interpolation, with our own scripts for the force constants and sums", "known_error": "In our tests on crystals that r²SCAN makes metals without moments, the entropy at 298 K was typically 2% from the measured one and at worst 13% too low (13 crystals), the highest optical frequency at Γ, without any longitudinal shift, typically 4% and at worst 14% (14), and the zone's boundary wasn't tested."}, "notes": ["The force constants are from frozen waves at 8 distinct wavevectors, on a superlattice that is at least 11 Å across.", "The electrons are smeared by 0.15 eV, which weakens any anomaly that comes from the Fermi surface.", "The sums over the modes are given whether or not the crystal survives to each temperature, and leave out anharmonicity, thermal expansion and the electrons' part.", "The k-points can move a metal's low modes far: in our tests a denser mesh raised one by half in one metal, and made a large imaginary one real in another.", "An instability that the Fermi surface causes between the calculated wavevectors could be missed, as could a weak one to a uniform strain.", "The Debye temperature is that of a Debye spectrum with the same mean frequency, and can lie far from the usual one, which rests on the sound waves.", "The dispersion's lines are in the reciprocal axes of the conventional cell, and run from Γ up to the wave that doubles the primitive cell. A point with * is interpolated, which is least sure for the lowest branches, and can make a real mode imaginary.", "The values leave out spin–orbit coupling."], "caution": "Some of these results are doubtful; see the notes after them.", "structure": {"cell": {"a": 4.705, "c": 5.623}, "sites": [["Ba", "1a", 0, 0, 0], ["Sn", "2d", "1/3", "2/3", 0.3972]], "relaxed_in": "r²SCAN", "starting_structure": "a measured one from the Crystallography Open Database"}, "values": {"has_imaginary_modes": false, "highest_frequency_cm-1": 160, "optical_frequencies_at_gamma_cm-1": [86, 86, 89, 140, 156, 156], "frequencies_at_zone_boundary_cm-1": {"L": [36, 38, 72, 83, 94, 102, 140, 144, 144], "M": [45, 68, 69, 69, 74, 113, 135, 149, 149], "A": [56, 56, 63, 63, 68, 84, 144, 160, 160]}, "dispersion_cm-1": {"(ζ, 0, 0)": {"ζ = 0": [0, 0, 0, 86, 86, 89, 140, 156, 156], "ζ = 1/8*": [20, 21, 38, 83, 85, 89, 139, 154, 157], "ζ = 1/4": [39, 40, 70, 74, 83, 89, 137, 152, 157], "ζ = 3/8*": [54, 56, 56, 78, 83, 100, 137, 150, 153], "ζ = 1/2": [45, 68, 69, 69, 74, 113, 135, 149, 149]}, "(ζ, ζ, 0)": {"ζ = 0": [0, 0, 0, 86, 86, 89, 140, 156, 156], "ζ = 1/6*": [29, 60, 70, 73, 79, 94, 136, 150, 155], "ζ = 1/4": [38, 52, 55, 87, 101, 104, 133, 144, 145], "ζ = 1/3*": [39, 45, 45, 103, 107, 107, 132, 132, 142], "ζ = 1/2": [45, 68, 69, 69, 74, 113, 135, 149, 149]}, "(0, 0, ζ)": {"ζ = 0": [0, 0, 0, 86, 86, 89, 140, 156, 156], "ζ = 1/8*": [16, 16, 23, 84, 84, 89, 140, 156, 156], "ζ = 1/4*": [32, 32, 44, 78, 78, 89, 142, 158, 158], "ζ = 3/8*": [46, 46, 60, 70, 70, 87, 143, 160, 160], "ζ = 1/2": [56, 56, 63, 63, 68, 84, 144, 160, 160]}}, "density_of_states": {"bin_width_cm-1": 10, "percent_of_modes": [0, 0, 1, 5, 11, 8, 8, 7, 10, 11, 5, 0, 0, 11, 12, 9, 0]}, "mean_frequency_cm-1": 95, "mean_frequency_by_element_cm-1": {"Ba": 75, "Sn": 105}, "debye_temperature_of_the_mean_frequency_K": 182, "widest_gap_cm-1": 16, "branch_groups": [{"branches": 6, "range_cm-1": [0, 113], "kinetic_energy_percent": {"Sn": 53, "Ba": 47}}, {"branches": 3, "range_cm-1": [129, 160], "kinetic_energy_percent": {"Sn": 95}}], "zero_point_energy_meV_per_atom": 17.6, "vibrational_free_energy_meV_per_atom": {"50 K": 16, "100 K": 8, "200 K": -24, "298 K": -68, "600 K": -246, "1000 K": -542}, "vibrational_entropy_J_per_K_mol_atoms": {"50 K": 9.5, "100 K": 21.9, "200 K": 37.7, "298 K": 47.3, "600 K": 64.6, "1000 K": 77.3}, "isochoric_heat_capacity_J_per_K_mol_atoms": {"50 K": 14.2, "100 K": 21.1, "200 K": 23.9, "298 K": 24.4, "600 K": 24.8, "1000 K": 24.9}, "isochoric_specific_heat_at_298_K_J_per_g_K": 0.196, "mean_on_site_force_constant_N_per_m": {"Ba": 51, "Sn": 89}, "rms_displacement_along_one_axis_at_298_K_Å": {"Ba": 0.123, "Sn": 0.111}, "rms_displacement_along_one_axis_at_0_K_Å": {"Ba": 0.044, "Sn": 0.042}, "rms_displacement_by_axis_at_298_K_Å": {"Ba": {"c": 0.132, "perpendicular to c": 0.119}, "Sn": {"c": 0.118, "perpendicular to c": 0.107}}}, "ground_state": {"method": "r²SCAN", "program": "dft", "energy_above_hull_meV_per_atom": 0, "magnetic_order": "none"}, "notes_on_the_results": {"notes": ["The zone's boundary is listed only where a wave doubles the cell. The softest mode there has 59% of its kinetic energy on Sn and 41% on Ba, and moves the atoms mostly perpendicular to c.", "It's calculated as a metal, without LO–TO splitting, so if the real crystal has a gap, the top of each band of modes may be too low.", "The remaining notes are on the crystal's structure and ground state.", "The ground state's bands, in r²SCAN, touch or overlap only slightly, and that functional can close a real gap."]}, "run_times": {"this_property": ["r²SCAN single point (3 atoms, 1,440 k-points): 16 s on 4 vCPUs (AMD EPYC).", "r²SCAN single point, 26 runs: from 13 s (3 atoms, 1,440 k-points) to 81 s (12 atoms, 360 k-points) on 16 vCPUs, summing to 17 min.", "phonopy, phonon spectrum and thermal properties from given force constants (3 atoms): 2 s on 4 vCPUs (AMD EPYC).", "phonopy, phonon density of states from given force constants (3 atoms): 1 s on 4 vCPUs (AMD EPYC).", "phonopy, phonon dispersion from given force constants (3 atoms): 2 s on 4 vCPUs (AMD EPYC).", "Together these used 4.5 vCPU-hours."]}}